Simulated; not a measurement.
{"formula": "Ba2BiIr3O12", "space_group": "C2/m", "property": "surface energy and work function", "of": {"face": "(1 0 0)", "terminations": ["BaO3 (out of BaO5), with BiIr at 1.08 Å beneath it as cut", "2 O (out of BaO5), with O at 1.13 Å beneath it as cut"]}, "method": {"name": "r²SCAN on a slab", "program": "dft", "known_error": "In our r²SCAN tests on four faces of Fe and Ni, work functions were 0.25 to 1.0 eV too low, and Fe's mean surface energy matched measurement; other magnets' are untested."}, "notes": ["The slab was started in the crystal's magnetic order, and no other was tried at the face.", "The surface stress is rough: in our test on one face of a metal, it went from 0.8 to 1.9 N/m with the mesh and the thickness.", "The moments are sizes, for each element's outermost atoms, however deep those lie. Each is within a sphere whose radius is about 0.4 of its atom's shortest bond, so a change in that bond at the face changes the value by that alone.", "The cut shares one plane's atoms unevenly between the two sides, and a face that ends in a whole plane can have very different values.", "The slab's two sides differ, so its energy and stress are their means, and any pair of numbers is in the order of the terminations.", "The slab is bare and stoichiometric. A learned potential (PET-OMat) chose its cut and starting positions, from which r²SCAN relaxed it, with its middle held. A reconstruction may have been missed, and no other thickness was tried.", "The values leave out spin–orbit coupling.", "The remaining notes are on the crystal's structure and ground state.", "Without a U, r²SCAN can turn an insulating oxide or halide with moments into a metal.", "The magnetic orders were compared without spin–orbit coupling, which is strong on Ir, and can change which is lowest.", "r²SCAN can give a metal moments that are too large, or that the real one lacks, and can choose the wrong order."], "caution": "Some of these results are doubtful; see the notes after them.", "structure": {"cell": {"a": 12.221, "b": 6.993, "c": 7.278, "beta": 125.68}, "sites": [["Ba", "4i", 0.3984, 0, 0.6557], ["Bi", "2a", 0, 0, 0], ["Ir", "2c", 0, 0, 0.5], ["Ir", "4e", 0.25, 0.25, 0], ["O", "4i", 0.1012, 0, 0.3664], ["O", "4i", 0.2228, 0, 0.077], ["O", "8j", 0.1091, 0.3051, 0.0277], ["O", "8j", 0.1167, 0.2142, 0.6792]], "relaxed_in": "r²SCAN", "starting_structure": "a calculated one from the Alexandria database", "slab": {"atoms": 108, "thickness_A": 14.9, "surface_cell": {"a": 6.99, "b": 14.56, "gamma": 90.0}}}, "values": {"mean_surface_energy_J_per_m2": 0.58, "work_function_eV": [4.58, 6.35], "mean_tensile_surface_stress_averaged_over_directions_N_per_m": -0.7, "outer_atoms_move_out_from_slab_middle_A": [{"O": {"least": -0.44, "greatest": -0.15}, "Ba": -0.6}, {"O": 0.16}], "moment_within_spheres_of_topmost_atoms_μB": [{"Ir": 0.84}, {"Ir": 0.24}], "their_moment_within_spheres_in_the_crystal_μB": [{"Ir": 0.72}, {"Ir": 0.64}]}, "ground_state": {"method": "r²SCAN", "program": "dft", "energy_above_hull_meV_per_atom": 39, "magnetic_order": "antiferromagnetic"}, "notes_on_the_results": {"notes": ["Relaxing moves O atoms by up to 1.2 Å, so the values are of a face that has rearranged, and may no longer end as it was cut.", "Relaxed in a learned potential, the crystal itself gains a little by distorting, which may have lowered this surface energy by up to 0.03 J/m².", "The cut breaks 11.8 Ba–O (2.72 to 2.95 Å), 5.9 Bi–O (2.44 to 2.46 Å) and 3.9 Ir–O (1.93 Å) bonds per nm², besides 2.0 Ba–O (3.43 Å) contacts, for the two new faces together.", "The remaining notes are on the crystal's structure and ground state.", "The crystal's relaxation began in space group R-3m with 18 atoms in the primitive cell, and didn't keep that symmetry.", "Against the structure on which the magnetic orders were first compared, the lowest one's relaxation strains the crystal by up to 2.6% and shifts atoms by up to 0.80 Å."]}, "run_times": {"this_property": ["The learned potential PET-OMat, first guess at the structure, which DFT may not use (36 atoms): 13 s on 4 vCPUs (AMD EPYC).", "The learned potential PET-OMat, screening and relaxations of candidate slabs, 4 runs: from 5.0 min (at most 96 atoms, 1 face) to 21 min (at most 159 atoms, 8 faces) on 16 vCPUs (AMD EPYC), summing to 47 min.", "r²SCAN relaxation in a fixed cell, 4 runs (spin-polarised, cell with vacuum): from 2.6 min (36 atoms, 36 k-points, 8 steps) to 18 min (108 atoms, 18 k-points, 9 steps) on 16 vCPUs (Intel Xeon), summing to 39 min.", "r²SCAN single point, 8 runs (spin-polarised): from 3.2 min (36 atoms, 64 k-points, cell with vacuum) to 16 min (108 atoms, 32 k-points, cell with vacuum) on 16 vCPUs (Intel Xeon), summing to 76 min.", "Together these used 43 vCPU-hours.", "These runs were for 4 cuts of its faces together."]}}